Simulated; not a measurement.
{"material": "amorphous Ta₀.₆Al₀.₄O₂.₁ on GaN", "family": "amorphous insulators on GaN and silicon carbide", "design": {"channel": "GaN", "host": "Ta", "guest": "Al", "share": 0.4, "nitrogen": 0}, "what": "one periodic stack of amorphous Ta₀.₆Al₀.₄O₂.₁ and GaN(0001), with two interfaces", "formula": "Al14Ga120Ta22H18N120O85", "method": "Quenched from the melt with the learned potential PET-MAD, and partly relaxed in r²SCAN with the channel's inner planes held. The barriers use this stack's line-up, HSE06 edges for the channel, and dielectric-dependent PBE0 edges for the vibrating glass. The channel is two mirrored halves, whose backs are capped with hydrogen and face each other across a gap.", "check_against_measurements": {"summary": "Barriers for holes were compared with 18 photoemission values from three groups, mostly of simple oxides on GaN. A change of insulator within one group's values was 0.63 eV off, against 1.03 eV for predicting no change, but among the metal oxides alone it was hardly better than predicting no change. Barriers for electrons failed the same check (1.6 eV off, no better than no change), and oxynitrides, the interface's own dipole and the other properties are unchecked.", "properties": {"barrier for holes": {"bar": "missed, with an error in a change of 0.63 eV, where 0.5 was allowed and predicting no change gives 1.03", "least_change_taken_as_resolved": "0.65 eV"}}, "failed": {"barrier for electrons": "an error in a change of 1.63 eV, against a bar of 0.50 and 1.60 for predicting no change"}}, "known_limit": "Against 12 measured cases on GaN and SiC, ten of this method's conduction edges were within about 0.8 eV, as often high as low. MgO's was about 3 eV too low, and that of an oxide of Al and Ti 1.5 eV too high. So a change in the barrier for electrons between insulators was no better than predicting none.", "caveats": ["By our own rule, a cell is partly crystallised if its cations' strongest Bragg peak is over half a perfect crystal's. Glassy ones have 0.15 to 0.4 of it, and some lie between.", "The hybrid's gaps of these glasses can miss those of real films by about 2 eV either way. Silica's is 9.9 eV against a measured 8.9 (Afanas'ev and Stesmans, 2000), and MgO's barriers on GaN are 2.3 eV for holes and 0.1 for electrons, against a measured 1.2 and 2.8 (Supardan and colleagues, 2019)."], "against_photoemission": "This very pair wasn't compared. In the check's Ta₂O₅ on GaN, the insulator's conduction edge over the channel's valence edge is 0.78 eV above one group's measured value, and the barrier for holes is 0.44 eV above one group's measured value. This design may miss by another amount.", "quench_ps": 13.8, "partly_crystallised": false, "strongest_bragg_peak_of_the_cations": 0.36, "barriers_ev": {"electrons": 1.6, "holes": 1.616}, "r2scan_gap_at_one_k_point_ev": 2.361, "largest_force_left_ev_angstrom": 0.066, "structure_from_learned_potential": {"lattice_angstrom": [[9.567, 5.524, 0.0], [-9.567, 5.524, 0.0], [0.0, 0.0, 47.402]], "sites_fractional": [["Ga", 0.0006, 0.504, 0.592], ["Ga", 0.1654, 0.8359, 0.5898], ["Ga", 0.0027, 0.0013, 0.5929], ["Ga", 0.1647, 0.3298, 0.5929], ["Ga", 0.3327, 0.673, 0.5917], ["Ga", 0.3351, 0.1689, 0.592], ["Ga", 0.4949, 0.4973, 0.5905], ["Ga", 0.67, 0.834, 0.5935], ["Ga", 0.5034, 0.0018, 0.592], ["Ga", 0.6654, 0.3315, 0.5909], ["Ga", 0.827, 0.6617, 0.5914], ["Ga", 0.8351, 0.1662, 0.5927], ["N", 0.1655, 0.669, 0.5772], ["N", 0.3364, 0.0023, 0.5786], ["N", 0.1679, 0.1662, 0.5779], ["N", 0.3284, 0.5017, 0.5793], ["N", 0.5046, 0.8357, 0.5791], ["N", 0.4995, 0.333, 0.577], ["N", 0.6615, 0.6661, 0.5781], ["N", 0.8353, 0.9994, 0.5787], ["N", 0.6705, 0.1677, 0.5781], ["N", 0.8328, 0.4989, 0.5782], ["N", 0.9941, 0.831, 0.5785], ["N", 0.0008, 0.3355, 0.5797], ["Ga", 0.1664, 0.6666, 0.5367], ["Ga", 0.3344, 0.0009, 0.5372], ["Ga", 0.1669, 0.1664, 0.5372], ["Ga", 0.3322, 0.5, 0.5376], ["Ga", 0.5013, 0.8338, 0.5376], ["Ga", 0.4998, 0.3329, 0.5366], ["Ga", 0.6659, 0.6671, 0.5372], ["Ga", 0.8336, 0.9996, 0.5377], ["Ga", 0.6676, 0.1669, 0.5372], ["Ga", 0.8334, 0.4999, 0.5371], ["Ga", 0.9987, 0.8333, 0.5373], ["Ga", 0.0001, 0.3335, 0.5378], ["N", 0.0, 0.5, 0.5236], ["N", 0.1667, 0.8333, 0.5236], ["N", 0.0, 0.0, 0.5236], ["N", 0.1667, 0.3333, 0.5236], ["N", 0.3333, 0.6667, 0.5236], ["N", 0.3333, 0.1667, 0.5236], ["N", 0.5, 0.5, 0.5236], ["N", 0.6667, 0.8333, 0.5236], ["N", 0.5, 0.0, 0.5236], ["N", 0.6667, 0.3333, 0.5236], ["N", 0.8333, 0.6667, 0.5236], ["N", 0.8333, 0.1667, 0.5236], ["Ga", 0.0, 0.5, 0.4823], ["Ga", 0.1667, 0.8333, 0.4823], ["Ga", 0.0, 0.0, 0.4823], ["Ga", 0.1667, 0.3333, 0.4823], ["Ga", 0.3333, 0.6667, 0.4823], ["Ga", 0.3333, 0.1667, 0.4823], ["Ga", 0.5, 0.5, 0.4823], ["Ga", 0.6667, 0.8333, 0.4823], ["Ga", 0.5, 0.0, 0.4823], ["Ga", 0.6667, 0.3333, 0.4823], ["Ga", 0.8333, 0.6667, 0.4823], ["Ga", 0.8333, 0.1667, 0.4823], ["N", 0.1667, 0.6667, 0.4688], ["N", 0.3333, 1.0, 0.4688], ["N", 0.1667, 0.1667, 0.4688], ["N", 0.3333, 0.5, 0.4688], ["N", 0.5, 0.8333, 0.4688], ["N", 0.5, 0.3333, 0.4688], ["N", 0.6667, 0.6667, 0.4688], ["N", 0.8333, 1.0, 0.4688], ["N", 0.6667, 0.1667, 0.4688], ["N", 0.8333, 0.5, 0.4688], ["N", 0.0, 0.8333, 0.4688], ["N", 1.0, 0.3333, 0.4688], ["Ga", 0.1667, 0.6667, 0.4275], ["Ga", 0.3333, 1.0, 0.4275], ["Ga", 0.1667, 0.1667, 0.4275], ["Ga", 0.3333, 0.5, 0.4275], ["Ga", 0.5, 0.8333, 0.4275], ["Ga", 0.5, 0.3333, 0.4275], ["Ga", 0.6667, 0.6667, 0.4275], ["Ga", 0.8333, 1.0, 0.4275], ["Ga", 0.6667, 0.1667, 0.4275], ["Ga", 0.8333, 0.5, 0.4275], ["Ga", 0.0, 0.8333, 0.4275], ["Ga", 1.0, 0.3333, 0.4275], ["N", 0.0, 0.5, 0.414], ["N", 0.1667, 0.8333, 0.414], ["N", 0.0, 0.0, 0.414], ["N", 0.1667, 0.3333, 0.414], ["N", 0.3333, 0.6667, 0.414], ["N", 0.3333, 0.1667, 0.414], ["N", 0.5, 0.5, 0.414], ["N", 0.6667, 0.8333, 0.414], ["N", 0.5, 0.0, 0.414], ["N", 0.6667, 0.3333, 0.414], ["N", 0.8333, 0.6667, 0.414], ["N", 0.8333, 0.1667, 0.414], ["Ga", 0.0, 0.5, 0.3727], ["Ga", 0.1667, 0.8333, 0.3727], ["Ga", 0.0, 0.0, 0.3727], ["Ga", 0.1667, 0.3333, 0.3727], ["Ga", 0.3333, 0.6667, 0.3727], ["Ga", 0.3333, 0.1667, 0.3727], ["Ga", 0.5, 0.5, 0.3727], ["Ga", 0.6667, 0.8333, 0.3727], ["Ga", 0.5, 0.0, 0.3727], ["Ga", 0.6667, 0.3333, 0.3727], ["Ga", 0.8333, 0.6667, 0.3727], ["Ga", 0.8333, 0.1667, 0.3727], ["N", 0.1667, 0.6667, 0.3592], ["N", 0.3333, 1.0, 0.3592], ["N", 0.1667, 0.1667, 0.3592], ["N", 0.3333, 0.5, 0.3592], ["N", 0.5, 0.8333, 0.3592], ["N", 0.5, 0.3333, 0.3592], ["N", 0.6667, 0.6667, 0.3592], ["N", 0.8333, 1.0, 0.3592], ["N", 0.6667, 0.1667, 0.3592], ["N", 0.8333, 0.5, 0.3592], ["N", 0.0, 0.8333, 0.3592], ["N", 1.0, 0.3333, 0.3592], ["H", 0.3333, 1.0, 0.3377], ["H", 0.1667, 0.1667, 0.3377], ["H", 0.3333, 0.5, 0.3377], ["H", 0.5, 0.8333, 0.3377], ["H", 0.6667, 0.6667, 0.3377], ["H", 0.6667, 0.1667, 0.3377], ["H", 0.8333, 0.5, 0.3377], ["H", 0.0, 0.8333, 0.3377], ["H", 1.0, 0.3333, 0.3377], ["Ga", 0.9983, 0.5008, 0.9989], ["Ga", 0.162, 0.8311, 0.0003], ["Ga", 0.0044, 0.0032, 0.0], ["Ga", 0.1741, 0.3332, 0.999], ["Ga", 0.3346, 0.6722, 0.0006], ["Ga", 0.3339, 0.1657, 0.002], ["Ga", 0.4981, 0.5027, 0.0025], ["Ga", 0.6671, 0.8388, 0.9979], ["Ga", 0.4992, 0.002, 0.0008], ["Ga", 0.6642, 0.3352, 0.9991], ["Ga", 0.8307, 0.6659, 0.001], ["Ga", 0.8396, 0.1704, 0.9994], ["N", 0.1655, 0.6674, 0.0133], ["N", 0.3302, 0.9953, 0.0145], ["N", 0.169, 0.168, 0.0148], ["N", 0.3307, 0.5039, 0.014], ["N", 0.5031, 0.8374, 0.0134], ["N", 0.5, 0.335, 0.014], ["N", 0.6654, 0.6724, 0.0131], ["N", 0.8354, 0.0014, 0.0126], ["N", 0.6712, 0.1712, 0.0125], ["N", 0.8298, 0.4979, 0.0137], ["N", 0.997, 0.8332, 0.0137], ["N", 0.0059, 0.3363, 0.012], ["Ga", 0.1664, 0.6667, 0.0545], ["Ga", 0.3327, 0.9987, 0.0552], ["Ga", 0.1668, 0.167, 0.0552], ["Ga", 0.332, 0.5001, 0.0549], ["Ga", 0.501, 0.8339, 0.0546], ["Ga", 0.5005, 0.3333, 0.0551], ["Ga", 0.667, 0.6685, 0.0546], ["Ga", 0.8335, 0.9998, 0.0541], ["Ga", 0.6679, 0.1679, 0.0543], ["Ga", 0.8328, 0.4993, 0.0546], ["Ga", 0.9998, 0.8336, 0.0548], ["Ga", 0.0012, 0.334, 0.0539], ["N", 0.0, 0.5, 0.0683], ["N", 0.1667, 0.8333, 0.0683], ["N", 0.0, 0.0, 0.0683], ["N", 0.1667, 0.3333, 0.0683], ["N", 0.3333, 0.6667, 0.0683], ["N", 0.3333, 0.1667, 0.0683], ["N", 0.5, 0.5, 0.0683], ["N", 0.6667, 0.8333, 0.0683], ["N", 0.5, 0.0, 0.0683], ["N", 0.6667, 0.3333, 0.0683], ["N", 0.8333, 0.6667, 0.0683], ["N", 0.8333, 0.1667, 0.0683], ["Ga", 0.0, 0.5, 0.1096], ["Ga", 0.1667, 0.8333, 0.1096], ["Ga", 0.0, 0.0, 0.1096], ["Ga", 0.1667, 0.3333, 0.1096], ["Ga", 0.3333, 0.6667, 0.1096], ["Ga", 0.3333, 0.1667, 0.1096], ["Ga", 0.5, 0.5, 0.1096], ["Ga", 0.6667, 0.8333, 0.1096], ["Ga", 0.5, 0.0, 0.1096], ["Ga", 0.6667, 0.3333, 0.1096], ["Ga", 0.8333, 0.6667, 0.1096], ["Ga", 0.8333, 0.1667, 0.1096], ["N", 0.1667, 0.6667, 0.1231], ["N", 0.3333, 1.0, 0.1231], ["N", 0.1667, 0.1667, 0.1231], ["N", 0.3333, 0.5, 0.1231], ["N", 0.5, 0.8333, 0.1231], ["N", 0.5, 0.3333, 0.1231], ["N", 0.6667, 0.6667, 0.1231], ["N", 0.8333, 1.0, 0.1231], ["N", 0.6667, 0.1667, 0.1231], ["N", 0.8333, 0.5, 0.1231], ["N", 0.0, 0.8333, 0.1231], ["N", 1.0, 0.3333, 0.1231], ["Ga", 0.1667, 0.6667, 0.1644], ["Ga", 0.3333, 1.0, 0.1644], ["Ga", 0.1667, 0.1667, 0.1644], ["Ga", 0.3333, 0.5, 0.1644], ["Ga", 0.5, 0.8333, 0.1644], ["Ga", 0.5, 0.3333, 0.1644], ["Ga", 0.6667, 0.6667, 0.1644], ["Ga", 0.8333, 1.0, 0.1644], ["Ga", 0.6667, 0.1667, 0.1644], ["Ga", 0.8333, 0.5, 0.1644], ["Ga", 0.0, 0.8333, 0.1644], ["Ga", 1.0, 0.3333, 0.1644], ["N", 0.0, 0.5, 0.1779], ["N", 0.1667, 0.8333, 0.1779], ["N", 0.0, 0.0, 0.1779], ["N", 0.1667, 0.3333, 0.1779], ["N", 0.3333, 0.6667, 0.1779], ["N", 0.3333, 0.1667, 0.1779], ["N", 0.5, 0.5, 0.1779], ["N", 0.6667, 0.8333, 0.1779], ["N", 0.5, 0.0, 0.1779], ["N", 0.6667, 0.3333, 0.1779], ["N", 0.8333, 0.6667, 0.1779], ["N", 0.8333, 0.1667, 0.1779], ["Ga", 0.0, 0.5, 0.2192], ["Ga", 0.1667, 0.8333, 0.2192], ["Ga", 0.0, 0.0, 0.2192], ["Ga", 0.1667, 0.3333, 0.2192], ["Ga", 0.3333, 0.6667, 0.2192], ["Ga", 0.3333, 0.1667, 0.2192], ["Ga", 0.5, 0.5, 0.2192], ["Ga", 0.6667, 0.8333, 0.2192], ["Ga", 0.5, 0.0, 0.2192], ["Ga", 0.6667, 0.3333, 0.2192], ["Ga", 0.8333, 0.6667, 0.2192], ["Ga", 0.8333, 0.1667, 0.2192], ["N", 0.1667, 0.6667, 0.2327], ["N", 0.3333, 1.0, 0.2327], ["N", 0.1667, 0.1667, 0.2327], ["N", 0.3333, 0.5, 0.2327], ["N", 0.5, 0.8333, 0.2327], ["N", 0.5, 0.3333, 0.2327], ["N", 0.6667, 0.6667, 0.2327], ["N", 0.8333, 1.0, 0.2327], ["N", 0.6667, 0.1667, 0.2327], ["N", 0.8333, 0.5, 0.2327], ["N", 0.0, 0.8333, 0.2327], ["N", 1.0, 0.3333, 0.2327], ["H", 0.3333, 1.0, 0.2542], ["H", 0.1667, 0.1667, 0.2542], ["H", 0.3333, 0.5, 0.2542], ["H", 0.5, 0.8333, 0.2542], ["H", 0.6667, 0.6667, 0.2542], ["H", 0.6667, 0.1667, 0.2542], ["H", 0.8333, 0.5, 0.2542], ["H", 0.0, 0.8333, 0.2542], ["H", 1.0, 0.3333, 0.2542], ["O", 0.4107, 0.2785, 0.9186], ["O", 0.3498, 0.7109, 0.9621], ["O", 0.539, 0.034, 0.6304], ["Ta", 0.7988, 0.4578, 0.814], ["Al", 0.8617, 0.0031, 0.8785], ["Ta", 0.4912, 0.1465, 0.936], ["O", 0.1322, 0.7839, 0.6789], ["O", 0.5706, 0.0381, 0.8477], ["Ta", 0.8135, 0.8057, 0.818], ["O", 0.1552, 0.8449, 0.6285], ["O", 0.2679, 0.2685, 0.8705], ["O", 0.1691, 0.4516, 0.845], ["Al", 0.0011, 0.151, 0.6526], ["Al", 0.5725, 0.0303, 0.8854], ["O", 0.9771, 0.1569, 0.8611], ["O", 0.7038, 0.9801, 0.8906], ["O", 0.4007, 0.022, 0.7821], ["Ta", 0.4684, 0.0761, 0.8224], ["O", 0.5231, 0.8017, 0.7624], ["O", 0.1562, 0.0847, 0.9153], ["O", 0.629, 0.3344, 0.9585], ["O", 0.4474, 0.8684, 0.9014], ["O", 0.7341, 0.384, 0.9058], ["O", 0.1311, 0.095, 0.6811], ["Ta", 0.1241, 0.3204, 0.8733], ["O", 0.3421, 0.0365, 0.6734], ["O", 0.802, 0.641, 0.9629], ["Al", 0.0765, 0.1648, 0.9364], ["Al", 0.7605, 0.7499, 0.6538], ["Al", 0.1347, 0.1032, 0.7186], ["O", 0.2018, 0.5747, 0.6779], ["O", 0.925, 0.8239, 0.6694], ["O", 0.0838, 0.4501, 0.7296], ["O", 0.9154, 0.0552, 0.916], ["O", 0.9915, 0.3868, 0.8894], ["O", 0.1612, 0.6663, 0.9156], ["Ta", 0.342, 0.7152, 0.9233], ["Ta", 0.1131, 0.932, 0.6611], ["Al", 0.5181, 0.4669, 0.6957], ["O", 0.3911, 0.5971, 0.716], ["O", 0.8453, 0.0322, 0.6757], ["O", 0.0463, 0.026, 0.9621], ["Ta", 0.8996, 0.4823, 0.8845], ["O", 0.474, 0.4608, 0.6289], ["Al", 0.6831, 0.2882, 0.766], ["O", 0.0122, 0.8359, 0.8163], ["O", 0.6142, 0.7519, 0.8198], ["O", 0.5728, 0.1895, 0.7391], ["O", 0.8662, 0.0966, 0.7484], ["O", 0.9969, 0.9511, 0.7348], ["O", 0.3453, 0.1798, 0.6315], ["O", 0.3131, 0.9999, 0.9219], ["O", 0.5394, 0.3396, 0.6739], ["Ta", 0.7462, 0.0305, 0.9344], ["O", 0.8686, 0.9571, 0.7937], ["O", 0.0906, 0.3462, 0.7881], ["O", 0.322, 0.7195, 0.6287], ["Ta", 0.6882, 0.0079, 0.6583], ["O", 0.8679, 0.1662, 0.9599], ["O", 0.6525, 0.1256, 0.9203], ["O", 0.4819, 0.5224, 0.7801], ["O", 0.6448, 0.1386, 0.677], ["O", 0.2941, 0.6272, 0.8013], ["Ta", 0.7211, 0.5073, 0.9341], ["O", 0.2058, 0.3101, 0.9607], ["Ta", 0.9996, 0.2924, 0.7541], ["Ta", 0.3709, 0.4197, 0.9321], ["Ta", 0.3997, 0.0342, 0.7432], ["Al", 0.6305, 0.4742, 0.6452], ["O", 0.1657, 0.3246, 0.9135], ["O", 0.3389, 0.3905, 0.682], ["O", 0.0176, 0.543, 0.6305], ["O", 0.3879, 0.1529, 0.8431], ["O", 0.3974, 0.881, 0.7256], ["O", 0.0512, 0.293, 0.6778], ["Ta", 0.1876, 0.4232, 0.6998], ["Ta", 0.3082, 0.1321, 0.8863], ["O", 0.6941, 0.8278, 0.7239], ["O", 0.3004, 0.8812, 0.8284], ["O", 0.6447, 0.3319, 0.6293], ["O", 0.129, 0.8262, 0.9604], ["O", 0.7719, 0.6305, 0.6288], ["Al", 0.1829, 0.9985, 0.9458], ["O", 0.513, 0.0321, 0.9627], ["O", 0.7731, 0.6053, 0.8227], ["O", 0.026, 0.0166, 0.6317], ["O", 0.5893, 0.5342, 0.9179], ["O", 0.6904, 0.8434, 0.6336], ["O", 0.7154, 0.4568, 0.7754], ["O", 0.6693, 0.8771, 0.9584], ["O", 0.4911, 0.1427, 0.8905], ["Ta", 0.8348, 0.9121, 0.7523], ["O", 0.3744, 0.5724, 0.9115], ["O", 0.8453, 0.874, 0.8548], ["O", 0.551, 0.8568, 0.6817], ["O", 0.639, 0.244, 0.8036], ["O", 0.1652, 0.2953, 0.6315], ["Al", 0.634, 0.5477, 0.7613], ["O", 0.9107, 0.6244, 0.9149], ["Ta", 0.1242, 0.8219, 0.8431], ["Ta", 0.4751, 0.6763, 0.7919], ["Al", 0.0434, 0.6654, 0.9414], ["O", 0.5778, 0.4815, 0.7288], ["O", 0.849, 0.1456, 0.6311], ["Al", 0.3242, 0.3211, 0.6464], ["O", 0.8493, 0.3175, 0.7628], ["O", 0.2745, 0.0854, 0.7315], ["O", 0.6372, 0.6007, 0.6726], ["O", 0.1397, 0.2581, 0.7296], ["O", 0.4683, 0.4978, 0.9645], ["O", 0.7529, 0.7243, 0.7716], ["O", 0.9845, 0.5184, 0.9616], ["Al", 0.1319, 0.4862, 0.811], ["Ta", 0.5042, 0.7848, 0.7191], ["O", 0.9863, 0.5183, 0.8086], ["Ta", 0.1668, 0.6778, 0.6512], ["Ta", 0.5068, 0.1609, 0.657], ["O", 0.7888, 0.3945, 0.8515], ["O", 0.3373, 0.133, 0.9642], ["O", 0.0259, 0.649, 0.8615], ["O", 0.1632, 0.9556, 0.8701]]}, "structure_after_r2scan": {"lattice_angstrom": [[9.567, 5.524, 0.0], [-9.567, 5.524, 0.0], [0.0, 0.0, 47.402]], "sites_fractional": [["Ga", 0.0014, 0.5026, 0.592], ["Ga", 0.1658, 0.8343, 0.5903], ["Ga", 0.004, 0.0006, 0.5932], ["Ga", 0.1656, 0.329, 0.5925], ["Ga", 0.3335, 0.6719, 0.5918], ["Ga", 0.3361, 0.1674, 0.592], ["Ga", 0.4958, 0.496, 0.5905], ["Ga", 0.6705, 0.8326, 0.5931], ["Ga", 0.5044, 0.0008, 0.5919], ["Ga", 0.666, 0.3307, 0.5908], ["Ga", 0.8273, 0.6605, 0.5915], ["Ga", 0.8351, 0.1651, 0.5923], ["N", 0.1663, 0.6682, 0.5774], ["N", 0.3367, 0.0006, 0.5788], ["N", 0.1689, 0.1651, 0.578], ["N", 0.3296, 0.5009, 0.5794], ["N", 0.5049, 0.8346, 0.5791], ["N", 0.5001, 0.3319, 0.577], ["N", 0.6623, 0.6648, 0.5781], ["N", 0.8363, 0.9984, 0.5788], ["N", 0.6707, 0.1668, 0.578], ["N", 0.8338, 0.4983, 0.5783], ["N", 0.995, 0.8303, 0.5789], ["N", 0.0014, 0.3343, 0.5795], ["Ga", 0.1665, 0.6666, 0.5368], ["Ga", 0.3343, 0.0008, 0.5374], ["Ga", 0.167, 0.1662, 0.5373], ["Ga", 0.3324, 0.5, 0.5376], ["Ga", 0.5013, 0.8337, 0.5376], ["Ga", 0.4998, 0.3328, 0.5366], ["Ga", 0.666, 0.667, 0.5371], ["Ga", 0.8339, 0.9995, 0.5377], ["Ga", 0.6676, 0.1668, 0.5371], ["Ga", 0.8336, 0.4999, 0.5372], ["Ga", 0.9988, 0.8333, 0.5375], ["Ga", 0.0002, 0.3335, 0.5377], ["N", 0.0, 0.5, 0.5236], ["N", 0.1667, 0.8333, 0.5236], ["N", 0.0, 0.0, 0.5236], ["N", 0.1667, 0.3333, 0.5236], ["N", 0.3333, 0.6667, 0.5236], ["N", 0.3333, 0.1667, 0.5236], ["N", 0.5, 0.5, 0.5236], ["N", 0.6667, 0.8333, 0.5236], ["N", 0.5, 0.0, 0.5236], ["N", 0.6667, 0.3333, 0.5236], ["N", 0.8333, 0.6667, 0.5236], ["N", 0.8333, 0.1667, 0.5236], ["Ga", 0.0, 0.5, 0.4823], ["Ga", 0.1667, 0.8333, 0.4823], ["Ga", 0.0, 0.0, 0.4823], ["Ga", 0.1667, 0.3333, 0.4823], ["Ga", 0.3333, 0.6667, 0.4823], ["Ga", 0.3333, 0.1667, 0.4823], ["Ga", 0.5, 0.5, 0.4823], ["Ga", 0.6667, 0.8333, 0.4823], ["Ga", 0.5, 0.0, 0.4823], ["Ga", 0.6667, 0.3333, 0.4823], ["Ga", 0.8333, 0.6667, 0.4823], ["Ga", 0.8333, 0.1667, 0.4823], ["N", 0.1667, 0.6667, 0.4688], ["N", 0.3333, 1.0, 0.4688], ["N", 0.1667, 0.1667, 0.4688], ["N", 0.3333, 0.5, 0.4688], ["N", 0.5, 0.8333, 0.4688], ["N", 0.5, 0.3333, 0.4688], ["N", 0.6667, 0.6667, 0.4688], ["N", 0.8333, 1.0, 0.4688], ["N", 0.6667, 0.1667, 0.4688], ["N", 0.8333, 0.5, 0.4688], ["N", 0.0, 0.8333, 0.4688], ["N", 1.0, 0.3333, 0.4688], ["Ga", 0.1667, 0.6667, 0.4275], ["Ga", 0.3333, 1.0, 0.4275], ["Ga", 0.1667, 0.1667, 0.4275], ["Ga", 0.3333, 0.5, 0.4275], ["Ga", 0.5, 0.8333, 0.4275], ["Ga", 0.5, 0.3333, 0.4275], ["Ga", 0.6667, 0.6667, 0.4275], ["Ga", 0.8333, 1.0, 0.4275], ["Ga", 0.6667, 0.1667, 0.4275], ["Ga", 0.8333, 0.5, 0.4275], ["Ga", 0.0, 0.8333, 0.4275], ["Ga", 1.0, 0.3333, 0.4275], ["N", 0.0, 0.5, 0.414], ["N", 0.1667, 0.8333, 0.414], ["N", 0.0, 0.0, 0.414], ["N", 0.1667, 0.3333, 0.414], ["N", 0.3333, 0.6667, 0.414], ["N", 0.3333, 0.1667, 0.414], ["N", 0.5, 0.5, 0.414], ["N", 0.6667, 0.8333, 0.414], ["N", 0.5, 0.0, 0.414], ["N", 0.6667, 0.3333, 0.414], ["N", 0.8333, 0.6667, 0.414], ["N", 0.8333, 0.1667, 0.414], ["Ga", 0.0, 0.5, 0.3727], ["Ga", 0.1667, 0.8333, 0.3727], ["Ga", 0.0, 0.0, 0.3727], ["Ga", 0.1667, 0.3333, 0.3727], ["Ga", 0.3333, 0.6667, 0.3727], ["Ga", 0.3333, 0.1667, 0.3727], ["Ga", 0.5, 0.5, 0.3727], ["Ga", 0.6667, 0.8333, 0.3727], ["Ga", 0.5, 0.0, 0.3727], ["Ga", 0.6667, 0.3333, 0.3727], ["Ga", 0.8333, 0.6667, 0.3727], ["Ga", 0.8333, 0.1667, 0.3727], ["N", 0.1667, 0.6667, 0.3592], ["N", 0.3333, 1.0, 0.3592], ["N", 0.1667, 0.1667, 0.3592], ["N", 0.3333, 0.5, 0.3592], ["N", 0.5, 0.8333, 0.3592], ["N", 0.5, 0.3333, 0.3592], ["N", 0.6667, 0.6667, 0.3592], ["N", 0.8333, 1.0, 0.3592], ["N", 0.6667, 0.1667, 0.3592], ["N", 0.8333, 0.5, 0.3592], ["N", 0.0, 0.8333, 0.3592], ["N", 1.0, 0.3333, 0.3592], ["H", 0.3333, 1.0, 0.3377], ["H", 0.1667, 0.1667, 0.3377], ["H", 0.3333, 0.5, 0.3377], ["H", 0.5, 0.8333, 0.3377], ["H", 0.6667, 0.6667, 0.3377], ["H", 0.6667, 0.1667, 0.3377], ["H", 0.8333, 0.5, 0.3377], ["H", 0.0, 0.8333, 0.3377], ["H", 1.0, 0.3333, 0.3377], ["Ga", 0.9971, 0.4992, 0.9992], ["Ga", 0.1611, 0.8292, 0.0003], ["Ga", 0.0043, 0.0021, 0.0002], ["Ga", 0.1735, 0.3319, 0.9988], ["Ga", 0.3342, 0.6718, 0.0005], ["Ga", 0.3339, 0.1648, 0.0016], ["Ga", 0.4972, 0.5006, 0.0022], ["Ga", 0.6668, 0.8371, 0.9985], ["Ga", 0.4992, 0.0017, 0.0005], ["Ga", 0.6636, 0.3341, 0.9994], ["Ga", 0.8296, 0.6648, 0.001], ["Ga", 0.8383, 0.169, 0.9996], ["N", 0.165, 0.6661, 0.0134], ["N", 0.3297, 0.9941, 0.0142], ["N", 0.1695, 0.1676, 0.0147], ["N", 0.3306, 0.5032, 0.0136], ["N", 0.5026, 0.8369, 0.0135], ["N", 0.4993, 0.3336, 0.0142], ["N", 0.6642, 0.6704, 0.0132], ["N", 0.8354, 0.0005, 0.0128], ["N", 0.6707, 0.1705, 0.0127], ["N", 0.8291, 0.4973, 0.0139], ["N", 0.9966, 0.8318, 0.0137], ["N", 0.0055, 0.3349, 0.012], ["Ga", 0.1663, 0.6667, 0.0546], ["Ga", 0.3326, 0.9986, 0.055], ["Ga", 0.167, 0.1671, 0.0551], ["Ga", 0.3319, 0.5001, 0.0548], ["Ga", 0.5007, 0.8339, 0.0546], ["Ga", 0.5003, 0.3331, 0.0551], ["Ga", 0.6667, 0.668, 0.0546], ["Ga", 0.8335, 0.9998, 0.0543], ["Ga", 0.6677, 0.1678, 0.0543], ["Ga", 0.8326, 0.4992, 0.0547], ["Ga", 0.9997, 0.8334, 0.0548], ["Ga", 0.0013, 0.3339, 0.0539], ["N", 0.0, 0.5, 0.0683], ["N", 0.1667, 0.8333, 0.0683], ["N", 0.0, 0.0, 0.0683], ["N", 0.1667, 0.3333, 0.0683], ["N", 0.3333, 0.6667, 0.0683], ["N", 0.3333, 0.1667, 0.0683], ["N", 0.5, 0.5, 0.0683], ["N", 0.6667, 0.8333, 0.0683], ["N", 0.5, 0.0, 0.0683], ["N", 0.6667, 0.3333, 0.0683], ["N", 0.8333, 0.6667, 0.0683], ["N", 0.8333, 0.1667, 0.0683], ["Ga", 0.0, 0.5, 0.1096], ["Ga", 0.1667, 0.8333, 0.1096], ["Ga", 0.0, 0.0, 0.1096], ["Ga", 0.1667, 0.3333, 0.1096], ["Ga", 0.3333, 0.6667, 0.1096], ["Ga", 0.3333, 0.1667, 0.1096], ["Ga", 0.5, 0.5, 0.1096], ["Ga", 0.6667, 0.8333, 0.1096], ["Ga", 0.5, 0.0, 0.1096], ["Ga", 0.6667, 0.3333, 0.1096], ["Ga", 0.8333, 0.6667, 0.1096], ["Ga", 0.8333, 0.1667, 0.1096], ["N", 0.1667, 0.6667, 0.1231], ["N", 0.3333, 1.0, 0.1231], ["N", 0.1667, 0.1667, 0.1231], ["N", 0.3333, 0.5, 0.1231], ["N", 0.5, 0.8333, 0.1231], ["N", 0.5, 0.3333, 0.1231], ["N", 0.6667, 0.6667, 0.1231], ["N", 0.8333, 1.0, 0.1231], ["N", 0.6667, 0.1667, 0.1231], ["N", 0.8333, 0.5, 0.1231], ["N", 0.0, 0.8333, 0.1231], ["N", 1.0, 0.3333, 0.1231], ["Ga", 0.1667, 0.6667, 0.1644], ["Ga", 0.3333, 1.0, 0.1644], ["Ga", 0.1667, 0.1667, 0.1644], ["Ga", 0.3333, 0.5, 0.1644], ["Ga", 0.5, 0.8333, 0.1644], ["Ga", 0.5, 0.3333, 0.1644], ["Ga", 0.6667, 0.6667, 0.1644], ["Ga", 0.8333, 1.0, 0.1644], ["Ga", 0.6667, 0.1667, 0.1644], ["Ga", 0.8333, 0.5, 0.1644], ["Ga", 0.0, 0.8333, 0.1644], ["Ga", 1.0, 0.3333, 0.1644], ["N", 0.0, 0.5, 0.1779], ["N", 0.1667, 0.8333, 0.1779], ["N", 0.0, 0.0, 0.1779], ["N", 0.1667, 0.3333, 0.1779], ["N", 0.3333, 0.6667, 0.1779], ["N", 0.3333, 0.1667, 0.1779], ["N", 0.5, 0.5, 0.1779], ["N", 0.6667, 0.8333, 0.1779], ["N", 0.5, 0.0, 0.1779], ["N", 0.6667, 0.3333, 0.1779], ["N", 0.8333, 0.6667, 0.1779], ["N", 0.8333, 0.1667, 0.1779], ["Ga", 0.0, 0.5, 0.2192], ["Ga", 0.1667, 0.8333, 0.2192], ["Ga", 0.0, 0.0, 0.2192], ["Ga", 0.1667, 0.3333, 0.2192], ["Ga", 0.3333, 0.6667, 0.2192], ["Ga", 0.3333, 0.1667, 0.2192], ["Ga", 0.5, 0.5, 0.2192], ["Ga", 0.6667, 0.8333, 0.2192], ["Ga", 0.5, 0.0, 0.2192], ["Ga", 0.6667, 0.3333, 0.2192], ["Ga", 0.8333, 0.6667, 0.2192], ["Ga", 0.8333, 0.1667, 0.2192], ["N", 0.1667, 0.6667, 0.2327], ["N", 0.3333, 1.0, 0.2327], ["N", 0.1667, 0.1667, 0.2327], ["N", 0.3333, 0.5, 0.2327], ["N", 0.5, 0.8333, 0.2327], ["N", 0.5, 0.3333, 0.2327], ["N", 0.6667, 0.6667, 0.2327], ["N", 0.8333, 1.0, 0.2327], ["N", 0.6667, 0.1667, 0.2327], ["N", 0.8333, 0.5, 0.2327], ["N", 0.0, 0.8333, 0.2327], ["N", 1.0, 0.3333, 0.2327], ["H", 0.3333, 1.0, 0.2542], ["H", 0.1667, 0.1667, 0.2542], ["H", 0.3333, 0.5, 0.2542], ["H", 0.5, 0.8333, 0.2542], ["H", 0.6667, 0.6667, 0.2542], ["H", 0.6667, 0.1667, 0.2542], ["H", 0.8333, 0.5, 0.2542], ["H", 0.0, 0.8333, 0.2542], ["H", 1.0, 0.3333, 0.2542], ["O", 0.4084, 0.2725, 0.9175], ["O", 0.3462, 0.7067, 0.962], ["O", 0.542, 0.0303, 0.6303], ["Ta", 0.7932, 0.4403, 0.8153], ["Al", 0.8542, 0.9853, 0.8796], ["Ta", 0.4962, 0.1465, 0.9351], ["O", 0.1273, 0.7745, 0.6794], ["O", 0.5722, 0.0249, 0.8482], ["Ta", 0.8093, 0.7885, 0.8194], ["O", 0.1537, 0.8365, 0.629], ["O", 0.2534, 0.2449, 0.8693], ["O", 0.1605, 0.4344, 0.8458], ["Al", 0.9968, 0.1498, 0.651], ["Al", 0.5694, 0.0169, 0.8857], ["O", 0.9615, 0.1391, 0.8612], ["O", 0.696, 0.9591, 0.8924], ["O", 0.4046, 0.0014, 0.7827], ["Ta", 0.4666, 0.0581, 0.8229], ["O", 0.5211, 0.7805, 0.7628], ["O", 0.1532, 0.0727, 0.9153], ["O", 0.6266, 0.3311, 0.9591], ["O", 0.4362, 0.8575, 0.9004], ["O", 0.7261, 0.3733, 0.908], ["O", 0.135, 0.0769, 0.6842], ["Ta", 0.1123, 0.3008, 0.8733], ["O", 0.3464, 0.0292, 0.6732], ["O", 0.8, 0.6391, 0.963], ["Al", 0.0774, 0.1576, 0.9362], ["Al", 0.7548, 0.7431, 0.6537], ["Al", 0.1388, 0.0895, 0.7209], ["O", 0.2003, 0.565, 0.6784], ["O", 0.9177, 0.8168, 0.6697], ["O", 0.093, 0.4422, 0.7307], ["O", 0.9137, 0.049, 0.9166], ["O", 0.9808, 0.3671, 0.8906], ["O", 0.1519, 0.6541, 0.916], ["Ta", 0.3341, 0.7071, 0.9231], ["Ta", 0.1058, 0.9207, 0.6621], ["Al", 0.5175, 0.4622, 0.6962], ["O", 0.3995, 0.5838, 0.7146], ["O", 0.8471, 0.0298, 0.6748], ["O", 0.0486, 0.0231, 0.9625], ["Ta", 0.8924, 0.4664, 0.8857], ["O", 0.4741, 0.4568, 0.6289], ["Al", 0.6864, 0.2748, 0.7666], ["O", 0.009, 0.8186, 0.818], ["O", 0.6106, 0.7364, 0.8206], ["O", 0.5755, 0.1745, 0.7401], ["O", 0.871, 0.0831, 0.7501], ["O", 0.0017, 0.9369, 0.7374], ["O", 0.3471, 0.1771, 0.6316], ["O", 0.3161, 0.9958, 0.9223], ["O", 0.543, 0.3361, 0.6744], ["Ta", 0.7439, 0.0222, 0.9351], ["O", 0.8673, 0.9419, 0.7955], ["O", 0.0882, 0.33, 0.7891], ["O", 0.322, 0.7123, 0.6292], ["Ta", 0.6876, 0.0029, 0.6583], ["O", 0.8623, 0.1616, 0.9603], ["O", 0.6497, 0.1149, 0.9194], ["O", 0.4821, 0.5047, 0.781], ["O", 0.6465, 0.1329, 0.6772], ["O", 0.291, 0.608, 0.8021], ["Ta", 0.7145, 0.5045, 0.9344], ["O", 0.2041, 0.3081, 0.9604], ["Ta", 0.0037, 0.2809, 0.7544], ["Ta", 0.3695, 0.4137, 0.9316], ["Ta", 0.4031, 0.0187, 0.7439], ["Al", 0.6301, 0.4691, 0.6455], ["O", 0.1665, 0.3133, 0.9129], ["O", 0.338, 0.3784, 0.6817], ["O", 0.019, 0.5354, 0.6308], ["O", 0.3849, 0.1356, 0.8429], ["O", 0.4037, 0.8678, 0.7257], ["O", 0.0533, 0.2834, 0.6781], ["Ta", 0.1903, 0.4144, 0.6998], ["Ta", 0.3038, 0.1179, 0.8861], ["O", 0.6999, 0.8199, 0.7248], ["O", 0.299, 0.8637, 0.8298], ["O", 0.6452, 0.3285, 0.6292], ["O", 0.1268, 0.8208, 0.9603], ["O", 0.7699, 0.6261, 0.6288], ["Al", 0.1851, 0.994, 0.946], ["O", 0.5192, 0.0327, 0.9624], ["O", 0.7676, 0.5881, 0.824], ["O", 0.0281, 0.0158, 0.6323], ["O", 0.5852, 0.5315, 0.9166], ["O", 0.6894, 0.8391, 0.6332], ["O", 0.7139, 0.441, 0.7763], ["O", 0.6689, 0.8693, 0.9591], ["O", 0.4897, 0.1343, 0.8904], ["Ta", 0.8384, 0.8989, 0.7539], ["O", 0.3668, 0.5643, 0.9116], ["O", 0.8403, 0.8555, 0.8565], ["O", 0.5575, 0.8488, 0.682], ["O", 0.6399, 0.2284, 0.8043], ["O", 0.1654, 0.2933, 0.6311], ["Al", 0.635, 0.5337, 0.762], ["O", 0.9028, 0.6156, 0.9151], ["Ta", 0.1221, 0.8037, 0.8442], ["Ta", 0.472, 0.6569, 0.7926], ["Al", 0.0366, 0.6591, 0.9414], ["O", 0.5824, 0.4747, 0.7289], ["O", 0.8485, 0.1441, 0.6307], ["Al", 0.3241, 0.317, 0.6458], ["O", 0.8526, 0.3065, 0.762], ["O", 0.2789, 0.0738, 0.7341], ["O", 0.6334, 0.5951, 0.6727], ["O", 0.1423, 0.2458, 0.7302], ["O", 0.4707, 0.4867, 0.9641], ["O", 0.7543, 0.7092, 0.773], ["O", 0.9794, 0.5136, 0.962], ["Al", 0.1272, 0.4703, 0.8116], ["Ta", 0.5098, 0.7726, 0.7191], ["O", 0.9809, 0.5003, 0.8099], ["Ta", 0.1664, 0.6706, 0.6514], ["Ta", 0.5087, 0.1576, 0.6573], ["O", 0.7809, 0.3778, 0.8532], ["O", 0.339, 0.1311, 0.9639], ["O", 0.0223, 0.6309, 0.8629], ["O", 0.1613, 0.938, 0.8712]]}, "definitions": "The barrier for holes is the channel's valence edge less the insulator's, and that for electrons is the insulator's conduction edge less the channel's. By our own rule, the glass's valence edge passes over one filled level for every 20 anions, which in oxides usually puts it 0.2 to 0.7 eV under the highest, and with nitrogen can put it further. Its conduction edge passes over up to as many empty levels that are spread over fewer than ten atoms.", "run_times": ["r²SCAN and HSE06 on the channel's crystal (4 atoms): 11 s on 16 vCPUs (Intel Xeon).", "melt, quench and vibrations of the glass with PET-MAD, 6 runs (105 atoms): 1,544 to 1,998 s each on 4 vCPUs (AMD EPYC, Intel Xeon).", "r²SCAN relaxation of the glass in the DFT code, 6 runs (105 atoms): 143 to 488 s each on 16 vCPUs (AMD EPYC).", "levels of the glass in the DFT code, once with HSE06 and twice with dielectric-dependent PBE0, 6 runs (105 atoms): 181 to 343 s each on 16 vCPUs (AMD EPYC).", "melt and quench of the insulator on the channel with PET-MAD, 10 runs (289 atoms): 685 to 1,797 s each on 16 vCPUs (AMD EPYC, Intel Xeon).", "r²SCAN relaxation of the stack in the DFT code, 10 runs (379 atoms): 431 to 645 s each on 16 vCPUs (AMD EPYC, Intel Xeon)."]}